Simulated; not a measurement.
{"formula": "Sc(SO4)Cl", "space_group": "P4/nmm", "property": "effective masses", "method": {"name": "r²SCAN without spin–orbit coupling or phonons, as the bare bands' conductivity masses, averaged over each edge's carriers at 300 K", "program": "The DFT code and BoltzTraP2 26.3.1", "known_error": "We have no test on bands as narrow as its holes', whose masses depend strongly on the functional, and whose real carriers often hop as small polarons, while in our tests the electrons' masses of 12 semiconductors were 8% off HSE06's."}, "notes": ["A carrier's mass is the harmonic mean over directions.", "The distance to the next band is the least at one k-point, among the states within 0.1 eV of the edge.", "Coordinates of k are in the reciprocal axes of the conventional cell.", "The remaining notes are on the crystal's structure and ground state.", "The gap in r²SCAN is typically 20 to 30% too narrow, by our tests."], "values": {"electron_mass_mₑ": 2.0, "electron_masses_by_direction_mₑ": {"in the ab plane": 5.2, "along c": 0.93}, "electron_density_of_states_mass_mₑ": 4.1, "effective_density_of_conduction_states_at_300_K_per_cm3": 2e+20, "conduction_bottom_at": "M", "distance_to_the_next_conduction_band_eV": 0.0, "hole_mass_mₑ": 6.4, "hole_masses_by_direction_mₑ": {"in the ab plane": 5.7, "along c": 8.8}, "hole_density_of_states_mass_mₑ": 13, "effective_density_of_valence_states_at_300_K_per_cm3": 1.2e+21, "valence_top_at": "near k = (0.3, 0, 0.5)", "distance_to_the_next_valence_band_eV": 0.0}, "structure": {"origin_choice": 2, "cell": {"a": 6.528, "c": 5.018}, "sites": [["Sc", "2c", 0.25, 0.25, 0.1934], ["S", "2a", 0.75, 0.25, 0], ["Cl", "2c", 0.25, 0.25, 0.6827], ["O", "8i", 0.25, 0.5674, 0.1723]], "relaxed_in": "r²SCAN", "starting_structure": "a calculated one, made by putting other elements into a structure from the Materials Project or the Crystallography Open Database and relaxing it with the learned potential PET-OMat"}, "ground_state": {"method": "r²SCAN", "program": "dft", "energy_above_hull_meV_per_atom": 13, "magnetic_order": "none"}, "notes_on_the_results": {"notes": ["Two bands meet at the conduction bottom, to within 5 meV."]}, "run_times": {"this_property": ["r²SCAN single point with band energies, 2 runs (14 atoms, 48 k-points): 5 s (bands at 1 k-point) and 12 s (bands at 36 k-points) on 4 vCPUs (Intel Xeon).", "r²SCAN single point with band energies, 4 runs (14 atoms, 48 k-points): from 9 s (bands at 205 k-points) to 13 s (bands at 320 k-points) on 16 vCPUs (Intel Xeon), summing to 44 s.", "BoltzTraP2, band interpolation and Boltzmann transport (14 atoms, 10 bands, 449 irreducible k-points): 6 s on 4 vCPUs (Intel Xeon).", "Together these used 13 vCPU-minutes."]}}